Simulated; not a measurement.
{"material": "amorphous Zn₃₁Sn₃₀In₂₉Ga₁₀ oxide", "nominal_atomic_percent": {"Ga": 4.01, "In": 11.62, "O": 59.92, "Sn": 12.02, "Zn": 12.42}, "how_its_cells_were_made": "The learned potential PET-MAD-S 1.6 cooled 6 melts of about 100 atoms (starting temperature 3300 to 4000 K) at 73 to 87 K/ps, with its pressure corrected to DFT's, to 45% of their starting temperature, and then to 300 K in a few ps. VASP, in r²SCAN+rVV10 without spin, then relaxed each glass's atoms and volume at 0 K. Springs kept the hot anions from pairing. So fast a quench leaves more disorder than a real glass has, and the composition may really crystallise or unmix.", "cell": "Number 6 of 6. One cell's values scatter about the glass's.", "atoms_in_the_cell": {"Ga": 4, "In": 12, "O": 60, "Sn": 12, "Zn": 12}, "structure": {"method": "A learned potential's quench, last relaxed in r²SCAN+rVV10 by our DFT code.", "cubic_cell_side_angstrom": 10.697, "positions_angstrom": {"Ga": [[6.99, 0.82, 10.12], [6.46, 10.07, 2.07], [2.96, 9.87, 2.34], [5.32, 4.98, 6.24]], "In": [[2.54, 7.26, 0.7], [1.61, 7.61, 4.47], [2.68, 3.51, 9.92], [9.11, 8.61, 4.42], [3.42, 4.62, 3.32], [9.15, 0.89, 2.09], [9.13, 8.41, 10.1], [3.82, 6.83, 8.53], [1.4, 1.43, 7.31], [6.04, 8.11, 10.46], [0.94, 0.12, 10.43], [4.52, 1.89, 6.75]], "O": [[2.42, 8.69, 6.03], [8.56, 1.53, 5.97], [5.17, 0.84, 9.97], [7.2, 9.83, 0.26], [3.62, 3.39, 5.19], [1.72, 7.55, 8.51], [5.51, 1.21, 4.81], [4.37, 2.8, 2.72], [6.64, 4.97, 2.01], [2.75, 0.74, 5.78], [0.73, 2.87, 5.88], [0.01, 1.73, 0.78], [7.96, 10.19, 3.3], [1.3, 6.91, 2.4], [8.19, 1.98, 0.35], [9.39, 7.14, 2.7], [2.78, 2.9, 7.88], [9.56, 4.35, 1.11], [0.71, 5.34, 7.15], [6.62, 5.97, 7.16], [4.59, 10.36, 1.76], [10.53, 1.6, 3.58], [6.42, 1.29, 1.84], [1.86, 9.28, 1.0], [10.03, 9.42, 8.53], [8.14, 2.68, 3.4], [0.15, 10.59, 6.36], [4.88, 8.17, 7.42], [8.09, 7.06, 5.37], [9.38, 6.35, 8.26], [2.57, 1.63, 0.32], [3.33, 8.47, 3.46], [7.36, 8.1, 8.66], [0.62, 4.02, 9.61], [4.58, 3.47, 0.04], [8.76, 4.11, 6.3], [8.02, 9.62, 6.22], [8.14, 3.96, 9.19], [2.0, 10.42, 8.62], [4.07, 6.25, 1.96], [7.61, 1.08, 8.43], [6.27, 8.11, 2.09], [4.01, 8.39, 10.12], [0.12, 7.08, 0.0], [4.92, 0.04, 7.41], [7.9, 6.87, 0.09], [10.11, 4.89, 4.25], [5.12, 5.65, 4.49], [10.36, 1.52, 8.69], [0.3, 9.27, 3.72], [5.58, 6.08, 9.76], [1.63, 4.11, 2.2], [2.15, 5.61, 4.68], [2.3, 0.72, 3.03], [10.62, 7.68, 5.91], [9.91, 9.88, 0.76], [3.72, 5.34, 7.11], [5.72, 8.66, 4.94], [5.92, 3.37, 6.85], [2.59, 5.68, 9.97]], "Sn": [[6.73, 8.01, 6.68], [2.17, 4.32, 6.25], [0.98, 8.95, 7.34], [9.61, 2.93, 4.86], [5.03, 7.39, 3.51], [4.53, 1.66, 1.0], [0.0, 5.38, 2.39], [9.61, 5.9, 6.18], [9.72, 2.97, 10.12], [9.12, 0.23, 7.45], [7.5, 5.87, 9.01], [0.58, 5.98, 9.09]], "Zn": [[1.34, 2.22, 2.13], [7.84, 3.58, 1.66], [7.13, 0.29, 5.1], [0.07, 8.5, 1.87], [5.23, 5.09, 0.74], [6.22, 2.45, 3.5], [7.67, 2.94, 7.46], [7.75, 6.5, 2.02], [1.02, 0.27, 4.54], [3.6, 1.59, 4.2], [4.12, 9.56, 6.09], [4.05, 10.14, 9.01]]}}, "density": {"method": "The volume that VASP's r²SCAN+rVV10 gave after the learned potential's quench.", "known_error": "It was 4% from the measured density (root mean square) in 45 oxide glasses and dense films.", "g_per_cm3": 6.55}, "thermal_conductivity": {"method": "Calculated by the harmonic theory of Allen and Feldman, in r²SCAN+rVV10 without spin, by our plane-wave PAW DFT code. That relaxed the cell's atoms again at its volume, to 0.003 eV/Å, and found its force constants by perturbation theory, at 500 eV and Γ. They were interpolated to 4×4×4 wavevectors, with the long-ranged forces of the Born charges. A mode's diffusivity sums its couplings to the others by the heat flux, and we gave that sum's delta function a Gaussian's standard deviation of 1 meV, which is four spacings of the lower half of the modes. The modes have Bose–Einstein statistics, and the structure is frozen at every temperature. Anharmonicity, the long free paths of sound waves, any electrons' heat and a film's interfaces are left out.", "known_error": "It usually reads low, and it failed its check on films. For about 55 bulk oxide glasses at room temperature, it gave a median 0.8 of the measured value, and 0.65 to 1.1 for eight in ten. About a quarter of those were measured as diffusivities, which we multiplied by our own heat capacities. For 19 oxide and nitride films the median was 0.8 too, but that range was 0.5 to 1.6, and it predicted the changes between one laboratory's films no better than assuming none. In–Zn and In–Ga–Zn oxides read 0.45 to 0.75, and no oxide of Hf or Zr could be checked. Other temperatures are nearly unchecked, and the cold values can be much lower still, as Si₃N₄'s was at 100 K.", "at_300_k_w_per_m_k": 0.842, "along_x_y_and_z_at_300_k_w_per_m_k": [0.86, 0.856, 0.809], "by_temperature_w_per_m_k": {"100 K": 0.466, "150 K": 0.618, "200 K": 0.722, "250 K": 0.793, "300 K": 0.842, "400 K": 0.9, "500 K": 0.931, "600 K": 0.95}}, "dielectric_response": {"method": "Perturbation theory in r²SCAN+rVV10 by our DFT code, on a shifted 2×2×2 mesh, with the ions' part from the harmonic modes at Γ. One soft mode can dominate that part in a cell.", "known_error": "These weren't themselves checked against measurements. In 356 oxide cells both constants were a median 2% above those of a method in VASP, whose static constant erred by about 25% against measured oxides. That one was 1.6 to 1.8 times too high for five of nine films with much La or Zr, and only 0.4 to 0.6 of the four highest measured constants, those of Nb₂O₅, SrTa₂O₆, LaLuO₃ and a bismuth borate.", "electronic_dielectric_constant": 4.38, "static_dielectric_constant": 15.4, "mean_born_charges_e": {"Ga": 3.03, "In": 3.33, "O": -2.12, "Sn": 4.07, "Zn": 2.19}}, "run_times": ["r²SCAN+rVV10 relaxation, perturbation theory with a field and Allen–Feldman sums in our DFT code (100 atoms): 712 s on 16 vCPUs (AMD EPYC)."]}